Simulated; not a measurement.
{"formula": "MnSiF6", "space_group": "R-3", "property": "surface energy and band edges", "of": {"face": "(0 0 0 1)", "termination": "half a plane of Mn, with 3 F at 1.23 Å beneath it as cut"}, "method": {"name": "r²SCAN+U (U = 1.7 eV on Mn) on a slab, with HSE06 for the band edges that are marked so", "program": "dft", "known_error": "Magnets with a gap are untested, and on ten faces of other crystals ionisation energies were on average 0.8 eV too low in r²SCAN and 0.4 eV off in HSE06, and up to 1.7 and 1.1 too low. No slab in those tests had a U."}, "notes": ["The slab was started in the crystal's magnetic order, and no other was tried at the face.", "The band edges are the crystal's own, and leave out the face's states in the gap.", "The moments are sizes, for each element's outermost atoms, however deep those lie. Each is within a sphere whose radius is about 0.4 of its atom's shortest bond, so a change in that bond at the face changes the value by that alone.", "The cut leaves half of one plane on each side, and a face that ends in a whole plane can have very different values.", "The cut breaks 13.9 Mn–F (2.12 Å) bonds per nm², for the two new faces together.", "With a U, the d or f electrons at a face may have several states, and no other was sought.", "The slab is bare and stoichiometric. A learned potential (PET-OMat) chose its cut and starting positions, from which r²SCAN+U relaxed it, with its middle held. A reconstruction may have been missed.", "The remaining notes are on the crystal's structure and ground state.", "In our tests on five chlorides and bromides, the gap in r²SCAN with a U was up to 1.5 eV too narrow. We have tested no fluoride, whose gap may be several eV too narrow.", "r²SCAN+U can choose the wrong magnetic order, or give one to a crystal that really has none."], "caution": "Some of these results are doubtful; see the notes after them.", "structure": {"cell": {"a": 4.994, "c": 13.263}, "sites": [["Mn", "3a", 0, 0, 0], ["Si", "3b", 0, 0, 0.5], ["F", "18f", 0.0429, 0.4062, 0.2404]], "relaxed_in": "r²SCAN+U (U = 1.7 eV on Mn)", "starting_structure": "a calculated one, made by putting other elements into a structure from the Materials Project or the Crystallography Open Database and relaxing it with the learned potential PET-OMat", "slab": {"atoms": 96, "thickness_A": 26.5, "surface_cell": {"a": 4.99, "b": 8.65, "gamma": 90.0}}}, "values": {"surface_energy_J_per_m2": 0.71, "ionisation_energy_eV": 8.61, "electron_affinity_eV": 2.86, "ionisation_energy_hse06_eV": 9.44, "electron_affinity_hse06_eV": 2.52, "gap_at_face_eV": 5.58, "empty_surface_states_below_conduction_bottom_eV": 0.17, "tensile_surface_stress_averaged_over_directions_N_per_m": -0.5, "outer_atoms_move_out_from_slab_middle_A": {"Mn": -1.8}, "moment_within_spheres_of_topmost_atoms_μB": {"Mn": 4.17}, "their_moment_within_spheres_in_the_crystal_μB": {"Mn": 4.3}}, "ground_state": {"method": "r²SCAN+U", "program": "dft", "energy_above_hull_meV_per_atom": 0, "magnetic_order": "antiferromagnetic", "kind_of_order_is_decided_in_this_method": false}, "notes_on_the_results": {"notes": ["Relaxing moves Mn atoms by up to 1.8 Å, so the values are of a face that has rearranged, and may no longer end as it was cut.", "The remaining notes are on the crystal's structure and ground state.", "The magnetic order is undecided, since the lowest states are too close to rank with confidence.", "The gap depends on the order: in r²SCAN+U and on the same k-points, another state, with a net moment of 5.0 μB per formula unit, has a gap that is 0.37 eV narrower."]}, "run_times": {"this_property": ["The learned potential PET-OMat, first guess at the structure, which DFT may not use (16 atoms): 10 s on 4 vCPUs (AMD EPYC).", "The learned potential PET-OMat, screening and relaxations of candidate slabs, 4 runs: from 81 s (at most 96 atoms, 1 face) to 14 min (at most 96 atoms, 10 faces) on 16 vCPUs, summing to 24 min.", "r²SCAN+U relaxation in a fixed cell, 6 runs (8 k-points, spin-polarised, cell with vacuum): from 49 s (48 atoms, 5 steps) to 2.1 min (64 atoms, 5 steps) on 16 vCPUs, summing to 10 min.", "r²SCAN+U single point (48 atoms, 10 k-points, spin-polarised, cell with vacuum): 4 s on one H100 GPU.", "r²SCAN+U single point, 9 runs (spin-polarised): from 13 s (32 atoms, 45 k-points) to 2.0 min (96 atoms, 10 k-points, cell with vacuum) on 16 vCPUs (Intel Xeon), summing to 8.1 min.", "r²SCAN+U single point (16 atoms, 100 k-points, spin-polarised): 21 s on 4 vCPUs (Intel Xeon).", "r²SCAN+U single point (16 atoms, 70 k-points, spin-polarised): 11 s on 4 vCPUs (AMD EPYC).", "r²SCAN+U single point with band energies, 3 runs (spin-polarised, cell with vacuum): from 2.5 min (80 atoms, 10 k-points, bands at 22 k-points) to 3.6 min (96 atoms, 10 k-points, bands at 22 k-points) on 16 vCPUs (Intel Xeon), summing to 8.7 min.", "r²SCAN+U single point with band energies, 2 runs (16 atoms, bands at 1 k-point, spin-polarised): 9 s (32 k-points) and 9 s (49 k-points) on 4 vCPUs (Intel Xeon).", "HSE06 single point with band energies (16 atoms, 32 k-points, bands at 1 k-point, spin-polarised): 26 s on 16 vCPUs (AMD EPYC).", "HSE06 single point, 3 runs (spin-polarised, cell with vacuum): from 3.6 min (64 atoms, 3 k-points) to 4.1 min (48 atoms, 6 k-points) on 16 vCPUs (Intel Xeon), summing to 11 min.", "Together these used 17 vCPU-hours and 4 s of an H100.", "These runs were for 3 cuts of its faces together."]}}